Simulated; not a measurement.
{"formula": "La2CuSbS5", "space_group": "Ima2", "property": "surface energy and band edges", "of": {"face": "(1 0 0)", "termination": "half a plane of LaSbS, with 2 S at 1.95 Å beneath it as cut"}, "method": {"name": "r²SCAN on a slab, with HSE06 for the band edges that are marked so", "program": "dft", "known_error": "In our tests on ten faces, ionisation energies were on average 0.4 eV off in HSE06 and 0.8 in r²SCAN, and up to 1.1 and 1.7 too low (MgO), and seven faces' affinities 0.3 and 0.4 eV off on average, and up to 0.9 and 1.2; the surface energy is untested."}, "notes": ["The band edges are the crystal's own, and leave out the face's states in the gap.", "The cut leaves half of one plane on each side, and a face that ends in a whole plane can have very different values.", "The cut breaks 17.1 La–S (2.90 to 3.33 Å) and 6.8 Sb–S (2.49 to 2.93 Å) bonds per nm², for the two new faces together.", "The slab is bare and stoichiometric. A learned potential (PET-OMat) chose its cut and starting positions, from which r²SCAN relaxed it, with its middle held. A reconstruction may have been missed.", "The values leave out spin–orbit coupling.", "The remaining notes are on the crystal's structure and ground state.", "r²SCAN puts Cu's and Ag's filled d levels too high, so such a compound's gap is typically 0.6 to 1.1 eV too narrow, and can close."], "caution": "Some of these results are doubtful; see the notes after them.", "structure": {"cell": {"a": 13.302, "b": 7.603, "c": 7.71}, "sites": [["La", "4a", 0, 0, 0], ["La", "4b", 0.25, 0.1372, 0.387], ["Cu", "4a", 0, 0, 0.5357], ["Sb", "4b", 0.25, 0.6766, 0.2217], ["S", "4b", 0.25, 0.5111, 0.4994], ["S", "8c", 0.1019, 0.6574, 0.8327], ["S", "8c", 0.1044, 0.1815, 0.6717]], "relaxed_in": "r²SCAN", "starting_structure": "a calculated one from the Materials Project", "slab": {"atoms": 54, "thickness_A": 20.0, "surface_cell": {"a": 7.6, "b": 7.71, "gamma": 90.0}}}, "values": {"surface_energy_J_per_m2": 0.71, "ionisation_energy_eV": 4.84, "electron_affinity_eV": 3.08, "ionisation_energy_hse06_eV": 5.29, "electron_affinity_hse06_eV": 2.9, "gap_at_face_eV": 1.63, "filled_surface_states_above_valence_top_eV": 0.13, "tensile_surface_stress_averaged_over_directions_N_per_m": 0.9, "outer_atoms_move_out_from_slab_middle_A": {"Sb": 0.05, "S": 1.03, "La": -0.28}}, "ground_state": {"method": "r²SCAN", "program": "dft", "energy_above_hull_meV_per_atom": 2, "magnetic_order": "none"}, "notes_on_the_results": {"notes": ["Relaxing forms new Cu–S bonds of 2.31 Å.", "It moves Cu atoms by up to 1.5 Å, so the values are of a face that has rearranged, and may no longer end as it was cut.", "Another cut of this face gives 0.7 J/m², as the mean of its two sides."]}, "run_times": {"this_property": ["The learned potential PET-OMat, first guess at the structure, which DFT may not use (18 atoms): 8 s on 4 vCPUs (AMD EPYC).", "The learned potential PET-OMat, screening and relaxations of candidate slabs, 5 runs (at most 128 atoms): from 77 s (1 face) to 10 min (12 faces) on 16 vCPUs (AMD EPYC), summing to 20 min.", "r²SCAN single point, 24 runs: from 11 s (36 atoms, 9 k-points, cell with vacuum) to 11 min (108 atoms, 28 k-points, cell with vacuum) on 16 vCPUs (AMD EPYC), summing to 68 min.", "r²SCAN single point, 7 runs: from 22 s (18 atoms, 36 k-points) to 44 s (18 atoms, 42 k-points) on 4 vCPUs (AMD EPYC), summing to 3.6 min.", "r²SCAN relaxation in a fixed cell, 7 runs (cell with vacuum): from 45 s (36 atoms, 9 k-points, 6 steps) to 5.4 min (90 atoms, 6 k-points, 9 steps) on 16 vCPUs (AMD EPYC), summing to 14 min.", "r²SCAN single point with band energies, 3 runs (cell with vacuum): from 77 s (54 atoms, 9 k-points, bands at 16 k-points) to 4.2 min (90 atoms, 6 k-points, bands at 14 k-points) on 16 vCPUs (AMD EPYC), summing to 6.8 min.", "r²SCAN single point with band energies, 2 runs (18 atoms, bands at 1 k-point): 11 s (16 k-points) and 17 s (3×3×3 k-mesh) on 4 vCPUs (AMD EPYC).", "HSE06 single point with band energies (18 atoms, 3×3×3 k-mesh, bands at 4 k-points): 48 s on 16 vCPUs (AMD EPYC).", "HSE06 single point, 2 runs (36 atoms, 4 k-points, cell with vacuum): 16 to 20 min each on 16 vCPUs (AMD EPYC).", "Together these used 39 vCPU-hours.", "These runs were for 9 cuts of its faces together."]}}